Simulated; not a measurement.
{"formula": "P", "space_group": "P-1", "property": "point defect", "of": {"defect": "Si on P's site", "site": ["P", "2i", 0.0822, 0.4172, 0.0656]}, "method": {"name": "r²SCAN+rVV10 supercell at one k-point, searched from several starting structures in PBEsol, corrected for its size, and set against HSE06's band edges", "program": "VASP 6.6.1, with our DFT code for the band edges and the permittivity, and pydefect 0.10.1 for the correction", "known_error": "Twenty-four acceptors' levels were 0.26 eV from measured ones on average, and mostly too deep; formation energies were 0.5 eV off for Schottky and Frenkel pairs, nearly all in halides, and a like calculation of neutral oxygen vacancies was 0.8 eV off."}, "notes": ["Only the nearest neighbours are listed, so longer bonds may be left out.", "The remaining notes are on the crystal's structure and ground state.", "The gap in r²SCAN+rVV10 is typically 20 to 30% too narrow, by our tests."], "caution": "Some of these results are doubtful; see the notes after them.", "structure": {"cell": {"a": 7.134, "b": 11.684, "c": 12.376, "alpha": 105.01, "beta": 107.13, "gamma": 96.34}, "sites": [["P", "2i", 0.0042, 0.4296, 0.3366], ["P", "2i", 0.0362, 0.9495, 0.4209], ["P", "2i", 0.0379, 0.1029, 0.3457], ["P", "2i", 0.0369, 0.4732, 0.7955], ["P", "2i", 0.0467, 0.9887, 0.8463], ["P", "2i", 0.0822, 0.4172, 0.0656], ["P", "2i", 0.1193, 0.8342, 0.9082], ["P", "2i", 0.181, 0.2699, 0.1344], ["P", "2i", 0.2305, 0.6585, 0.3328], ["P", "2i", 0.2344, 0.8273, 0.6478], ["P", "2i", 0.2422, 0.7243, 0.7733], ["P", "2i", 0.2506, 0.1858, 0.6565], ["P", "2i", 0.2574, 0.7756, 0.2233], ["P", "2i", 0.2898, 0.3689, 0.3291], ["P", "2i", 0.2981, 0.2406, 0.8481], ["P", "2i", 0.3635, 0.0808, 0.9054], ["P", "2i", 0.3842, 0.6705, 0.089], ["P", "2i", 0.4038, 0.499, 0.129], ["P", "2i", 0.4627, 0.5449, 0.3249], ["P", "2i", 0.4889, 0.9737, 0.7723], ["P", "2i", 0.489, 0.0825, 0.65]], "relaxed_in": "r²SCAN+rVV10", "starting_structure": "a calculated one from the Materials Project"}, "values": {"host_band_gap_eV": 2.34, "stable_charges": [1, 0, -1], "transition_levels": [{"charges": "+1/0", "above_valence_band_eV": 0.82, "below_conduction_band_eV": 1.52}, {"charges": "0/-1", "above_valence_band_eV": 1.26, "below_conduction_band_eV": 1.08}], "formation_energy_with_fermi_level_at_valence_band_top_eV": {"+1": 0.43, "0": 1.25, "-1": 2.52}, "formation_energy_with_fermi_level_in_mid_gap_eV": 1.25, "growth_for_these_energies": {"favours_the_defect": "most", "chemical_potentials_from_elements_at_0_K_eV": {"Si": -0.52, "P": 0.0}, "in_equilibrium_with": ["solid SiP₂ from the Materials Project"]}, "unpaired_electrons": {"+1": 0, "0": 1, "-1": 0}, "capture_of_a_carrier": {"charge_before": -1, "captures": "hole", "zero_phonon_line_eV": 1.26, "relaxation_energy_eV": 0.28, "mean_phonon_energy_meV": 26, "huang_rhys_factor": null, "classical_barrier_to_nonradiative_capture_eV": 0.86, "emission_peak_if_radiative_eV": 0.98, "emission_width_at_300_K_eV": 0.29}}, "ground_state": {"method": "r²SCAN+rVV10", "program": "our DFT code", "energy_above_hull_meV_per_atom": 0, "magnetic_order": "none"}, "notes_on_the_results": {"notes": ["Charges from +1 to −1 were calculated, in a supercell of 84 atoms whose images lie 12.4 Å apart. There, at one mean-value k-point, away from Γ, VASP relaxed eleven defect structures with PBEsol, and then, with r²SCAN+rVV10, the best at each charge that the defect held. A relaxation stops, often at its first step in the second functional, once it is predicted to gain under 4 meV more in the first or 8 meV in the second, and that gain is counted. One that runs out of steps may have up to 50 meV left. The size correction (after Kumagai and Oba) uses a static permittivity of 6.2 to 10.4 by axis. Of three sites it is on the one that is lowest at a charge of −1, by 0.33 and 0.35 eV in PBEsol. Its other charges were started only there, and on another site its levels may differ. Of the 21 sites that P has, only three were calculated.", "Aligned by the mean electrostatic potential, HSE06's valence-band top lies 0.29 eV below r²SCAN+rVV10's, and its conduction-band bottom 0.22 eV above r²SCAN+rVV10's, whose gap is 1.84 eV with the supercell's settings. Unless it is said below, a deep level stays put while those edges move, so its depth changes by that edge's shift.", "At a charge of −1, it has 4 P at 2.29 to 2.69 Å, where P had 3 P at 2.20 to 2.30 Å, and lies 0.3 Å off the site. At a charge of 0, with one unpaired electron and 41% of the atoms' spin on one Si and one P, it has 4 P at 2.28 to 2.52 Å, where P had 3 P at 2.20 to 2.30 Å, and lies 0.4 Å off the site. At a charge of +1, it has 4 P at 2.26 to 2.38 Å, where P had 3 P at 2.20 to 2.30 Å, and lies 0.6 Å off the site.", "At a charge of −1 the defect can capture a hole from the valence-band top, which frees 1.26 eV. The atoms then move, by 5.8 amu^½ Å in mass-weighted distance, and give 0.28 eV to phonons, so the emission peaks at 0.98 eV. By the forces that set off that motion, the phonons' mean energy is 26 meV, and so the Huang–Rhys factor is 11. That makes the band 0.20 eV wide at half its height in the cold, and 0.29 eV at 300 K. The two states' parabolas cross 0.86 eV up, which is the classical barrier to capture without light. Any error in HSE06's gap passes into these energies. Stiff modes rule the phonons' mean energy, and far softer ones the atoms' motion, so that Huang–Rhys factor can't be trusted. In our tests in GaN, this method's emission peaks were 0.15 to 0.9 eV too low."]}, "run_times": {"this_property": ["Our DFT code, r²SCAN single point, 2 runs (42 atoms): 10 s (12 k-points) and 19 s (48 k-points) on 16 vCPUs (AMD EPYC).", "Our DFT code, r²SCAN single point with band energies, 4 runs (42 atoms, 12 k-points): from 16 s (bands at 15 k-points) to 51 s (bands at 74 k-points) on 16 vCPUs (AMD EPYC), summing to 2.4 min.", "Our DFT code, HSE06 single point with band energies (42 atoms, 6 k-points, bands at 8 k-points): 7.3 min on 32 vCPUs (AMD EPYC).", "Our DFT code, r²SCAN single point with band energies (42 atoms, 24 k-points, bands at 4 k-points): 14 s on 16 vCPUs (AMD EPYC).", "Our DFT code, r²SCAN DFPT Γ-point phonons, permittivity and Born charges with their ground state (42 atoms, 24 k-points, further k-points of its own for the field's response): 6.0 min on 16 vCPUs (AMD EPYC).", "pydefect, finite-size charge corrections, 11 runs: 2 to 4 s each on 4 vCPUs (AMD EPYC), summing to 35 s.", "Its runs, timed or not, include those on the perfect crystal, and any on an element, but not those behind its hull of competing phases."]}}